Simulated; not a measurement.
{"material": "amorphous Ga₀.₆Hf₀.₄O₁.₀₃N₀.₄₄ on SiGe₃", "family": "amorphous insulators on silicon, germanium and other cubic channels", "design": {"channel": "SiGe3", "host": "Ga", "guest": "Hf", "share": 0.4, "nitrogen": 0.3}, "what": "one cell of amorphous Ga₀.₆Hf₀.₄O₁.₀₃N₀.₄₄", "formula": "Ga29Hf19N21O50", "method": "Quenched from the melt with the learned potential PET-MAD, which also gave the vibrations, and relaxed with its cell in r²SCAN (our DFT code). The gap with vibrations is from one snapshot, so its difference from the gap at rest is noisy. A gap is at Γ. It passes over one filled level for every 20 anions, and up to as many empty ones that are spread over fewer than ten atoms. The optical permittivity is from r²SCAN in VASP.", "check_against_measurements": {"summary": "This method failed its check, against internal photoemission from one group on 12 channels and photoemission from seven groups on silicon. Between channels, a change in the insulator's conduction edge over the channel's valence edge was 0.68 eV off (root mean square), where 0.5 was allowed and predicting no change gives 0.70. A change of insulator was 0.69 eV off for electrons, against 0.64, and 0.87 for holes, against 0.92. Without silica, both were about twice as far off as predicting no change. Against internal photoemission, the conduction edges of insulators other than silica lay 0.5 eV too low on silicon, on average, and 0.5 eV too high on germanium. Barriers for holes were 0.7 eV too high on average, and Al₂O₃'s and HfO₂'s on silicon 0.9 to 2.3 eV too high. Nine of the alloy channels weren't compared, SiGe among them. The channel's gap, which the barrier for electrons subtracts, is unchecked, as are the density, the permittivity and the bonds.", "properties": {}}, "caveats": ["By our own rule, a cell is partly crystallised if its cations' strongest Bragg peak is over half a perfect crystal's. Glassy ones have 0.15 to 0.4 of it, and some lie between.", "The hybrid's gaps of these glasses can miss those of real films by about 2 eV either way. Silica's is 9.9 eV against a measured 8.9 (Afanas'ev and Stesmans, 2000)."], "quench_ps": 13.8, "partly_crystallised": false, "density_g_cm3": 7.222, "optical_permittivity_zz": 4.472, "gap_ev": {"r2scan": 2.914, "hse06": 3.788, "dielectric_dependent_pbe0": 4.301, "dielectric_dependent_pbe0_with_vibrations": 4.392}, "cations": {"Ga": {"anions_around": 4.31, "median_bond_angstrom": 1.913}, "Hf": {"anions_around": 6.263, "median_bond_angstrom": 2.136}}, "largest_force_left_ev_angstrom": 0.025, "structure_from_learned_potential": {"lattice_angstrom": [[11.472, 0.0, 0.0], [0.0, 11.472, 0.0], [0.0, 0.0, 11.472]], "sites_fractional": [["N", 0.4258, 0.3016, 0.1927], ["O", 0.1852, 0.5509, 0.6739], ["N", 0.8775, 0.8785, 0.7545], ["O", 0.011, 0.2391, 0.9297], ["N", 0.0442, 0.8667, 0.2478], ["O", 0.809, 0.2231, 0.3283], ["O", 0.7503, 0.6158, 0.1047], ["Hf", 0.8407, 0.5709, 0.4793], ["Hf", 0.1116, 0.4143, 0.0967], ["O", 0.0801, 0.7974, 0.968], ["O", 0.7604, 0.1513, 0.5701], ["N", 0.6784, 0.6935, 0.4699], ["O", 0.4117, 0.0798, 0.0303], ["N", 0.8971, 0.9317, 0.4878], ["Ga", 0.4656, 0.9041, 0.3626], ["O", 0.971, 0.114, 0.2031], ["Ga", 0.9513, 0.982, 0.6374], ["Ga", 0.3763, 0.4488, 0.2245], ["Hf", 0.3749, 0.5458, 0.6808], ["Hf", 0.9347, 0.0835, 0.3768], ["N", 0.5849, 0.8358, 0.7032], ["Hf", 0.8931, 0.2725, 0.6297], ["Hf", 0.7507, 0.8355, 0.3798], ["Ga", 0.0421, 0.6395, 0.9806], ["Hf", 0.9309, 0.7088, 0.7143], ["Hf", 0.7096, 0.3275, 0.9646], ["Ga", 0.1822, 0.9155, 0.7409], ["O", 0.811, 0.9751, 0.28], ["O", 0.9701, 0.9891, 0.9987], ["Ga", 0.9064, 0.8396, 0.9349], ["Ga", 0.4139, 0.6943, 0.1734], ["Ga", 0.7003, 0.3351, 0.3933], ["O", 0.9566, 0.4779, 0.3652], ["O", 0.5188, 0.9708, 0.879], ["Hf", 0.1787, 0.1608, 0.5283], ["Hf", 0.6186, 0.0703, 0.9868], ["Ga", 0.1392, 0.9402, 0.0118], ["O", 0.632, 0.7147, 0.9274], ["O", 0.1435, 0.2645, 0.6986], ["N", 0.5637, 0.3093, 0.6977], ["Hf", 0.4421, 0.9533, 0.6327], ["N", 0.7892, 0.6125, 0.6615], ["Ga", 0.854, 0.2273, 0.1662], ["N", 0.4488, 0.5762, 0.3045], ["O", 0.7886, 0.2897, 0.7891], ["Ga", 0.6374, 0.6968, 0.6266], ["O", 0.9891, 0.669, 0.5447], ["O", 0.1508, 0.814, 0.4566], ["N", 0.3435, 0.8982, 0.7694], ["Hf", 0.4381, 0.2462, 0.5658], ["Ga", 0.6413, 0.1003, 0.4732], ["O", 0.1923, 0.5917, 0.4225], ["Ga", 0.7601, 0.6133, 0.9432], ["Ga", 0.4091, 0.9479, 0.1247], ["N", 0.3547, 0.7942, 0.298], ["O", 0.3619, 0.6603, 0.8395], ["N", 0.7236, 0.4903, 0.3406], ["O", 0.5516, 0.0894, 0.6168], ["Hf", 0.17, 0.2112, 0.8621], ["O", 0.3254, 0.206, 0.4276], ["O", 0.2306, 0.2968, 0.015], ["Ga", 0.4363, 0.1938, 0.3097], ["Ga", 0.7121, 0.9096, 0.7803], ["O", 0.1511, 0.5214, 0.9504], ["O", 0.3715, 0.4368, 0.8387], ["O", 0.1494, 0.3451, 0.4849], ["O", 0.2042, 0.4297, 0.2406], ["Ga", 0.3391, 0.6617, 0.4036], ["Ga", 0.1651, 0.6845, 0.5703], ["O", 0.8601, 0.8154, 0.1015], ["N", 0.8775, 0.7066, 0.3417], ["O", 0.7122, 0.0748, 0.8155], ["O", 0.9669, 0.4269, 0.6395], ["O", 0.4176, 0.0307, 0.2698], ["Hf", 0.6838, 0.4628, 0.6994], ["O", 0.9884, 0.187, 0.5095], ["Ga", 0.6082, 0.6082, 0.3449], ["O", 0.3519, 0.1961, 0.8447], ["Hf", 0.8934, 0.119, 0.8966], ["O", 0.9643, 0.3524, 0.1558], ["O", 0.3551, 0.5569, 0.0934], ["Hf", 0.8503, 0.499, 0.2056], ["O", 0.7633, 0.3871, 0.5474], ["O", 0.6096, 0.9495, 0.4263], ["O", 0.9326, 0.1211, 0.7254], ["Hf", 0.6634, 0.8034, 0.0851], ["N", 0.9061, 0.6667, 0.8907], ["Ga", 0.1163, 0.4584, 0.3773], ["O", 0.1064, 0.7765, 0.7044], ["N", 0.5486, 0.5655, 0.6699], ["Ga", 0.312, 0.5458, 0.9397], ["N", 0.778, 0.167, 0.0264], ["Ga", 0.3919, 0.2425, 0.0493], ["O", 0.3666, 0.9293, 0.4858], ["O", 0.1252, 0.0615, 0.3867], ["N", 0.0099, 0.5819, 0.1319], ["N", 0.1819, 0.0295, 0.8808], ["O", 0.2398, 0.9445, 0.1357], ["O", 0.752, 0.377, 0.1223], ["O", 0.741, 0.9111, 0.9473], ["Ga", 0.9688, 0.7251, 0.2037], ["Ga", 0.6665, 0.182, 0.7059], ["Ga", 0.3577, 0.0338, 0.8734], ["Ga", 0.9267, 0.9591, 0.1639], ["O", 0.6324, 0.7639, 0.256], ["Ga", 0.1259, 0.4123, 0.6306], ["O", 0.1146, 0.0119, 0.6292], ["N", 0.5491, 0.2563, 0.9652], ["Hf", 0.2007, 0.915, 0.3174], ["O", 0.6986, 0.4821, 0.8787], ["O", 0.3412, 0.6836, 0.5654], ["O", 0.3609, 0.3954, 0.5958], ["Hf", 0.4777, 0.7889, 0.8641], ["Ga", 0.9923, 0.8034, 0.4286], ["O", 0.3298, 0.1184, 0.6278], ["N", 0.4619, 0.8018, 0.057], ["Ga", 0.468, 0.3092, 0.8288], ["N", 0.5651, 0.2348, 0.4169], ["O", 0.6069, 0.9702, 0.124]]}, "structure_after_r2scan": {"lattice_angstrom": [[11.346, -0.037, -0.195], [-0.037, 11.328, 0.084], [-0.195, 0.084, 11.647]], "sites_fractional": [["N", 0.4298, 0.298, 0.2003], ["O", 0.1895, 0.5496, 0.6774], ["N", 0.8723, 0.8825, 0.7495], ["O", 0.0255, 0.2727, 0.9407], ["N", 0.0421, 0.8688, 0.2497], ["O", 0.808, 0.1765, 0.3455], ["O", 0.7443, 0.5342, 0.0831], ["Hf", 0.8708, 0.5368, 0.4955], ["Hf", 0.0944, 0.3962, 0.0752], ["O", 0.0722, 0.8039, 0.9675], ["O", 0.7736, 0.1482, 0.5813], ["N", 0.5978, 0.7491, 0.4536], ["O", 0.4092, 0.0845, 0.0299], ["N", 0.8968, 0.9193, 0.4884], ["Ga", 0.4854, 0.8772, 0.3874], ["O", 0.968, 0.1124, 0.2015], ["Ga", 0.9487, 0.9881, 0.6373], ["Ga", 0.3686, 0.4456, 0.2188], ["Hf", 0.3799, 0.546, 0.6859], ["Hf", 0.9501, 0.0581, 0.3723], ["N", 0.5823, 0.8374, 0.7117], ["Hf", 0.9138, 0.2706, 0.626], ["Hf", 0.751, 0.8402, 0.38], ["Ga", 0.0309, 0.6449, 0.9881], ["Hf", 0.9272, 0.7142, 0.7133], ["Hf", 0.6859, 0.3638, 0.0259], ["Ga", 0.1788, 0.9148, 0.7482], ["O", 0.8128, 0.9538, 0.2645], ["O", 0.9621, 0.0023, 0.9953], ["Ga", 0.9008, 0.8498, 0.9278], ["Ga", 0.413, 0.6962, 0.1725], ["Ga", 0.657, 0.3594, 0.353], ["O", 0.9648, 0.4557, 0.3627], ["O", 0.5203, 0.9851, 0.8749], ["Hf", 0.1813, 0.15, 0.5244], ["Hf", 0.6157, 0.0918, 0.9803], ["Ga", 0.1306, 0.9509, 0.0102], ["O", 0.6282, 0.712, 0.9474], ["O", 0.1282, 0.2677, 0.6925], ["N", 0.5686, 0.3131, 0.7024], ["Hf", 0.4413, 0.9597, 0.639], ["N", 0.7849, 0.6261, 0.6355], ["Ga", 0.8411, 0.216, 0.1832], ["N", 0.446, 0.5683, 0.303], ["O", 0.8244, 0.2988, 0.7762], ["Ga", 0.6248, 0.7065, 0.6133], ["O", 0.9991, 0.6637, 0.5528], ["O", 0.1543, 0.8043, 0.4533], ["N", 0.3418, 0.8998, 0.7756], ["Hf", 0.4425, 0.2429, 0.5659], ["Ga", 0.684, 0.1243, 0.4438], ["O", 0.1957, 0.5732, 0.4203], ["Ga", 0.7541, 0.6096, 0.9402], ["Ga", 0.4035, 0.9549, 0.1308], ["N", 0.356, 0.7874, 0.2989], ["O", 0.3674, 0.6603, 0.8399], ["N", 0.7235, 0.5086, 0.3621], ["O", 0.5521, 0.0946, 0.6153], ["Hf", 0.1719, 0.215, 0.8538], ["O", 0.3316, 0.1993, 0.4298], ["O", 0.2366, 0.2985, 0.0088], ["Ga", 0.4357, 0.1811, 0.3134], ["Ga", 0.7106, 0.9216, 0.7801], ["O", 0.1442, 0.5271, 0.958], ["O", 0.3681, 0.4383, 0.8395], ["O", 0.1545, 0.3277, 0.4725], ["O", 0.1958, 0.4146, 0.2208], ["Ga", 0.3385, 0.652, 0.4026], ["Ga", 0.1699, 0.6844, 0.5772], ["O", 0.8556, 0.8039, 0.0937], ["N", 0.8768, 0.694, 0.3508], ["O", 0.7159, 0.091, 0.8192], ["O", 0.9872, 0.4322, 0.5989], ["O", 0.4182, 0.0183, 0.2785], ["Hf", 0.6912, 0.4611, 0.6987], ["O", 0.9909, 0.1619, 0.5096], ["Ga", 0.6026, 0.6212, 0.349], ["O", 0.3498, 0.1994, 0.8338], ["Hf", 0.8856, 0.1709, 0.8893], ["O", 0.941, 0.3527, 0.1507], ["O", 0.3626, 0.5564, 0.0877], ["Hf", 0.8561, 0.4957, 0.2231], ["O", 0.776, 0.3868, 0.5629], ["O", 0.6305, 0.9743, 0.4136], ["O", 0.9537, 0.1192, 0.7416], ["Hf", 0.6608, 0.8276, 0.0861], ["N", 0.897, 0.6678, 0.8857], ["Ga", 0.1264, 0.4413, 0.3614], ["O", 0.105, 0.7739, 0.7093], ["N", 0.5518, 0.5646, 0.6618], ["Ga", 0.3071, 0.5454, 0.9382], ["N", 0.7709, 0.2023, 0.0261], ["Ga", 0.3905, 0.2477, 0.0553], ["O", 0.3757, 0.9238, 0.4903], ["O", 0.1378, 0.0547, 0.3834], ["N", 0.9983, 0.5824, 0.1351], ["N", 0.1798, 0.0341, 0.88], ["O", 0.2332, 0.9494, 0.136], ["O", 0.7222, 0.3433, 0.2037], ["O", 0.7394, 0.9157, 0.9428], ["Ga", 0.9621, 0.7253, 0.2108], ["Ga", 0.67, 0.1841, 0.6953], ["Ga", 0.3564, 0.0371, 0.8749], ["Ga", 0.9284, 0.9564, 0.1519], ["O", 0.6518, 0.7489, 0.2389], ["Ga", 0.156, 0.4099, 0.6101], ["O", 0.1155, 0.004, 0.6267], ["N", 0.5384, 0.2744, 0.9754], ["Hf", 0.2103, 0.9075, 0.3153], ["O", 0.6996, 0.4671, 0.877], ["O", 0.3413, 0.6782, 0.5635], ["O", 0.3491, 0.3875, 0.6076], ["Hf", 0.4771, 0.7952, 0.8687], ["Ga", 0.9929, 0.7896, 0.4352], ["O", 0.3298, 0.1166, 0.6288], ["N", 0.4596, 0.8143, 0.0604], ["Ga", 0.4706, 0.3135, 0.8288], ["N", 0.5659, 0.2415, 0.4172], ["O", 0.6151, 0.994, 0.1181]]}, "run_times": ["r²SCAN and HSE06 on the channel's crystal in our DFT code (8 atoms): 227 s on 16 vCPUs (AMD EPYC).", "melt, quench and vibrations of the glass with PET-MAD, 6 runs (119 atoms): 1,330 to 1,937 s each on 4 vCPUs (AMD EPYC, Intel Xeon).", "r²SCAN relaxation of the glass in our DFT code, 6 runs (119 atoms): 323 to 1,341 s each on 16 vCPUs (Intel Xeon).", "levels of the glass in our DFT code, once with HSE06 and twice with dielectric-dependent PBE0, 6 runs (119 atoms): 588 to 1,391 s each on 16 vCPUs (AMD EPYC, Intel Xeon).", "melt and quench of the insulator on the channel with PET-MAD, 10 runs (238 atoms): 553 to 1,222 s each on 16 vCPUs (AMD EPYC, Intel Xeon).", "r²SCAN relaxation of the stack in our DFT code, 10 runs (238 atoms): 267 to 1,088 s each on 16 vCPUs (AMD EPYC, Intel Xeon)."]}